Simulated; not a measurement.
{"material": "amorphous Ge₅₀In₂₀Te₃₀", "nominal_atomic_percent": {"Ge": 50.0, "In": 20.0, "Te": 30.0}, "how_its_cells_were_made": "A learned potential (a NEP) cooled 6 melts of about 100 atoms (starting temperature 1200 K) at 0.7 K/ps, under 0.3 GPa, and another, PET-MAD, annealed them. VASP, in r²SCAN+rVV10 without spin, then relaxed each glass's atoms and volume at 0 K. The melts were cooled under a load, which was chosen to bring six trial glasses near their measured densities. So fast a quench leaves more disorder than a real glass has, and the composition may really crystallise or unmix.", "cell": "Number 2 of 6. One cell's values scatter about the glass's.", "atoms_in_the_cell": {"Ge": 50, "In": 20, "Te": 30}, "structure": {"method": "A learned potential's quench, last relaxed in r²SCAN+rVV10 by our DFT code.", "cubic_cell_side_angstrom": 14.106, "positions_angstrom": {"Ge": [[3.66, 13.97, 10.75], [9.57, 11.34, 6.78], [7.69, 9.88, 6.03], [6.95, 12.89, 12.45], [13.65, 10.93, 13.69], [10.0, 2.79, 7.88], [13.81, 12.86, 11.98], [6.12, 13.44, 4.14], [5.57, 10.95, 6.76], [1.96, 1.62, 5.39], [8.37, 9.65, 10.3], [8.31, 8.65, 0.37], [4.15, 9.22, 7.75], [7.27, 12.03, 2.4], [7.55, 1.06, 13.56], [1.61, 12.6, 10.38], [8.8, 11.77, 9.12], [11.92, 10.5, 6.82], [3.02, 13.94, 6.77], [0.02, 6.95, 9.43], [4.61, 7.59, 1.09], [4.27, 12.41, 5.29], [5.36, 1.35, 3.02], [1.77, 9.77, 13.5], [2.25, 7.44, 0.28], [13.76, 4.87, 6.01], [4.37, 0.92, 8.56], [2.03, 10.2, 11.08], [8.53, 9.83, 2.57], [5.29, 12.14, 10.61], [9.65, 9.37, 12.5], [6.69, 0.54, 7.99], [12.8, 3.59, 11.0], [12.51, 6.02, 7.83], [7.67, 8.12, 4.23], [11.27, 4.42, 9.22], [4.29, 9.86, 10.19], [6.19, 8.91, 11.4], [0.4, 9.34, 9.44], [7.32, 1.03, 5.65], [6.52, 12.31, 8.54], [8.99, 13.6, 10.71], [6.0, 9.21, 13.87], [5.81, 11.63, 0.32], [1.37, 12.5, 7.92], [6.63, 2.62, 1.38], [8.43, 1.55, 9.4], [0.4, 1.77, 10.52], [1.84, 10.11, 7.55], [1.54, 4.99, 0.21]], "In": [[8.87, 4.84, 12.57], [11.04, 7.97, 6.82], [3.32, 7.05, 11.65], [7.48, 4.96, 8.66], [1.56, 6.31, 4.64], [12.14, 1.35, 6.93], [3.26, 1.2, 13.05], [13.26, 12.84, 6.48], [13.16, 4.59, 1.83], [0.5, 1.91, 2.88], [8.82, 3.7, 5.43], [9.2, 13.88, 2.65], [5.69, 5.19, 1.82], [11.58, 7.28, 1.71], [4.0, 7.14, 5.88], [2.35, 3.7, 10.28], [10.28, 0.91, 13.33], [4.23, 2.94, 4.93], [12.72, 11.73, 1.9], [2.63, 10.92, 3.79]], "Te": [[6.19, 6.33, 11.14], [0.52, 7.8, 2.3], [4.49, 3.49, 8.36], [12.03, 3.31, 4.71], [3.71, 4.06, 12.92], [9.0, 2.72, 2.55], [0.37, 1.06, 13.21], [0.36, 12.89, 3.8], [12.19, 8.86, 12.95], [8.28, 8.15, 8.06], [11.76, 0.25, 1.56], [0.71, 2.85, 7.38], [9.65, 13.74, 5.6], [12.15, 10.49, 9.52], [8.59, 6.08, 1.02], [11.64, 0.07, 10.93], [4.77, 8.88, 3.4], [11.41, 3.54, 13.28], [0.74, 9.29, 5.32], [6.09, 5.13, 4.89], [7.14, 2.77, 11.47], [13.88, 5.88, 11.81], [9.26, 11.77, 13.45], [3.23, 0.71, 1.73], [2.8, 4.52, 2.68], [9.98, 6.31, 10.51], [9.97, 6.52, 4.62], [11.06, 10.0, 3.31], [2.47, 6.3, 8.92], [3.07, 11.71, 0.71]]}}, "density": {"method": "The volume that VASP's r²SCAN+rVV10 gave after the learned potential's quench.", "known_error": "It was about 4% under the measured density in 32 chalcogenide glasses and films.", "g_per_cm3": 5.77}, "thermal_conductivity": {"method": "Calculated by the harmonic theory of Allen and Feldman, in r²SCAN+rVV10 without spin, by our plane-wave PAW DFT code. That relaxed the cell's atoms again at its volume, to 0.003 eV/Å, and found its force constants by perturbation theory, at 300 eV and Γ. They were interpolated to 4×4×4 wavevectors. The long-ranged forces of the Born charges are left out in this cell, where the filled and empty levels at that k-point, which may be a defect's, lie within 0.5 eV, and the levels there are smeared by 0.05 eV. A mode's diffusivity sums its couplings to the others by the heat flux, and we gave that sum's delta function a Gaussian's standard deviation of 0.36 meV, which is four spacings of the lower half of the modes. The modes have Bose–Einstein statistics, and the structure is frozen at every temperature. Anharmonicity, the long free paths of sound waves, any electrons' heat and a film's interfaces are left out.", "known_error": "It usually reads low, and it failed its check on changes. For about 35 chalcogenide glasses and films at room temperature, it gave a median of about 0.75 of the measured value, and 0.6 to 1.15 for eight in ten. Most bulk selenides read about 0.7, as did Ge₂Sb₂Te₅, the best-measured film, while one laboratory's films and two Te-rich glasses mostly read high. It followed the changes among bulk Ge–Ga–Se glasses, but among like tellurides it did worse than assuming none. Other temperatures are unchecked, and many such glasses soften or crystallise below 600 K.", "at_300_k_w_per_m_k": 0.199, "along_x_y_and_z_at_300_k_w_per_m_k": [0.2, 0.207, 0.191], "by_temperature_w_per_m_k": {"100 K": 0.18, "150 K": 0.191, "200 K": 0.196, "250 K": 0.198, "300 K": 0.199, "400 K": 0.2, "500 K": 0.201, "600 K": 0.201}}, "run_times": ["r²SCAN+rVV10 relaxation, perturbation theory and Allen–Feldman sums in our DFT code (100 atoms): 874 s on 16 vCPUs (AMD EPYC)."]}